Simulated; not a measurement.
{"formula": "BaMgO2", "space_group": "Cmcm", "property": "point defect", "of": {"defect": "Li on Mg's site"}, "method": {"name": "HSE06 supercell at one k-point, with the atoms held where r²SCAN left them after a search in PBEsol, and corrected for its size", "program": "VASP 6.6.1, with our DFT code for the band gap and the permittivities, and pydefect 0.10.1 for the correction", "known_error": "Only two deep acceptors' levels were checked, which were 0.06 and 0.13 eV deeper than measured; it binds localised holes less deeply than our study in r²SCAN, by up to 2 eV in the widest gaps."}, "notes": ["Charges from +1 to −1 were calculated, in a supercell of 48 atoms whose images lie 10.0 Å apart. There, at one mean-value k-point, away from Γ, VASP relaxed nine defect structures with PBEsol, and then, with r²SCAN, the best at each charge that the defect held. A relaxation stops, often at its first step in the second functional, once it is predicted to gain under 4 meV more in the first or 8 meV in the second, and that gain is counted. One that runs out of steps may have up to 50 meV left. The size correction (after Kumagai and Oba) uses a static permittivity of 13 to 21 by axis.", "Only the nearest neighbours are listed, so longer bonds may be left out.", "The remaining notes are on the crystal's structure and ground state.", "The gap in r²SCAN is typically 20 to 30% too narrow, by our tests."], "caution": "Some of these results are doubtful; see the notes after them.", "values": {"host_band_gap_eV": 4.68, "stable_charges": [0, -1], "further_charges_may_be_stable": true, "transition_levels": [{"charges": "0/-1", "above_valence_band_eV": 0.7, "below_conduction_band_eV": 3.99}]}, "structure": {"cell": {"a": 3.484, "b": 12.075, "c": 5.985}, "sites": [["Ba", "4c", 0, 0.3717, 0.25], ["Mg", "4c", 0, 0.1039, 0.25], ["O", "4a", 0, 0, 0], ["O", "4c", 0, 0.6887, 0.25]], "relaxed_in": "r²SCAN", "starting_structure": "a calculated one from the Open Quantum Materials Database"}, "ground_state": {"method": "r²SCAN", "program": "our DFT code", "energy_above_hull_meV_per_atom": 72, "magnetic_order": "none"}, "notes_on_the_results": {"notes": ["VASP then ran HSE06 on two of the defect's structures and on the perfect cell, with the atoms held. Those are the states that were stable in r²SCAN or might become so, and the hybrid hasn't tested any other charge. The valence-band top is the perfect cell's highest level, moved by r²SCAN's step from its k-point to the true top, and the gap of 4.7 eV is HSE06's by our DFT code.", "As the Fermi level rises through the gap, the defect's charge goes from 0 to −1. (0/−1) lies 0.70 eV above the valence-band top and 3.99 eV below the conduction-band bottom. No positive state was found to be stable in the gap (but no starting structure put a second hole into the first one's distortion).", "Counting from the valence-band top, the study from r²SCAN's energies, in the same gap, has (0/−1) at 1.09 eV. That study's energy at a charge of 0 isn't plain r²SCAN's, whose self-interaction tends to spread a carrier. The trapped hole's energy is taken from its orbital, as calculated in the same structure without that carrier.", "At a charge of −1, it has 4 O at 1.93 to 2.21 Å, where Mg had 4 O at 1.95 to 2.02 Å. At a charge of 0, with one unpaired electron and 73% of the atoms' spin on one O, it has 3 O at 1.90 to 1.98 Å, where Mg had 4 O at 1.95 to 2.02 Å (of which 1 O is now 2.46 Å away), and lies 0.3 Å off the site.", "With self-interaction taken out, the study in r²SCAN traps a hole 1.09 eV from the valence-band top, at a charge of 0. Methods can differ by half an eV or more on such a carrier, even on one structure.", "HSE06 often makes so wide a gap too narrow, by a few tenths of an eV or, in the widest, by over 2 eV, so levels may lie further from one edge or both than is given, and one just inside the true gap may be missed.", "The remaining notes are on the crystal's structure and ground state.", "The crystal's relaxation began in space group Pnma with 16 atoms in the primitive cell, and ended within 0.03 Å of the higher symmetry of space group Cmcm.", "Another structure of this formula, one from the Materials Project in space group P3_121, lies 17 meV per atom below the crystal."]}, "run_times": {"this_property": ["Our DFT code, r²SCAN single point (8 atoms, 80 k-points): 7 s on 4 vCPUs (Intel Xeon).", "Our DFT code, HSE06 single point with band energies (8 atoms, 48 k-points, bands at 1 k-point): 15 s on 16 vCPUs (Intel Xeon).", "Our DFT code, r²SCAN single point with band energies (8 atoms, 162 k-points, bands at 4 k-points): 9 s on 4 vCPUs (Intel Xeon).", "Our DFT code, r²SCAN DFPT Γ-point phonons, permittivity and Born charges with their ground state (8 atoms, 80 k-points, further k-points of its own for the field's response): 12 s on 16 vCPUs (AMD EPYC).", "pydefect, finite-size charge corrections, 16 runs: 1 to 3 s each on 4 vCPUs (AMD EPYC), summing to 33 s.", "Its runs, timed or not, include those on the perfect crystal, and the semilocal search for the defect's structures."]}}